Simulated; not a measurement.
{"formula": "Cu2HgGeS4", "space_group": "Pmn2_1", "property": "point defect", "of": {"defect": "Hg vacancy"}, "method": {"name": "HSE06 supercell at one k-point, with the atoms held where r²SCAN left them after a search in PBEsol, and corrected for its size", "program": "VASP 6.6.1, with our DFT code for the band gap and the permittivities, and pydefect 0.10.1 for the correction", "known_error": "This sort of defect wasn't checked systematically, but donors' levels deeper than 0.1 eV were 0.3 eV from measured ones on average, and anion vacancies' 0.5 eV."}, "notes": ["Charges from +2 to −2 were calculated, in a supercell of 64 atoms whose images lie 11.9 Å apart. There, at one mean-value k-point, away from Γ, VASP relaxed 21 defect structures with PBEsol, and then, with r²SCAN, the best at each charge that the defect held. A relaxation stops, often at its first step in the second functional, once it is predicted to gain under 4 meV more in the first or 8 meV in the second, and that gain is counted. One that runs out of steps may have up to 50 meV left. The size correction (after Kumagai and Oba) uses a static permittivity of 11.6 to 15.2 by axis, from our DFT code's perturbation theory with r²SCAN. That functional gives this crystal a direct gap of only 0.36 eV, so the permittivity is a rough one, from a coarse k-mesh that avoids the points of high symmetry.", "At a charge of 0 or above, the vacancy's holes can bond the anions around it in many ways. So further starting structures brought those anions together, or moved one towards the empty site. The most promising new structures, if any, were also relaxed in r²SCAN, and count where it finds them clearly lower. A still lower one isn't ruled out.", "A shallow level's depth isn't the hybrid's own, since the model takes its mass and permittivity from the study in r²SCAN.", "The remaining notes are on the crystal's structure and ground state.", "r²SCAN puts Cu's and Ag's filled d levels too high, so such a compound's gap is typically 0.6 to 1.1 eV too narrow, and can close."], "caution": "Some of these results are doubtful; see the notes after them.", "structure": {"cell": {"a": 7.704, "b": 6.544, "c": 6.316}, "sites": [["Cu", "4b", 0.2495, 0.1698, 0], ["Hg", "2a", 0, 0.3448, 0.4947], ["Ge", "2a", 0, 0.6776, 0.0033], ["S", "2a", 0, 0.3432, 0.091], ["S", "2a", 0, 0.7088, 0.6479], ["S", "4b", 0.2297, 0.8446, 0.1382]], "relaxed_in": "r²SCAN", "starting_structure": "a calculated one from the Materials Project"}, "values": {"host_band_gap_eV": 1.19, "stable_charges": [0, -1, -2], "further_charges_may_be_stable": true, "transition_levels": [{"charges": "0/-1", "above_valence_band_eV": 0.05, "below_conduction_band_eV": 1.13, "kind": "shallow acceptor"}, {"charges": "-1/-2", "above_valence_band_eV": 0.2, "below_conduction_band_eV": 0.99, "kind": "shallow acceptor"}]}, "ground_state": {"method": "r²SCAN", "program": "our DFT code", "energy_above_hull_meV_per_atom": 1, "magnetic_order": "none"}, "notes_on_the_results": {"notes": ["VASP then ran HSE06 on three of the defect's structures and on the perfect cell, with the atoms held. Those are the states that were stable in r²SCAN or might become so, and the hybrid hasn't tested any other charge. The valence-band top is the perfect cell's highest level, moved by r²SCAN's step from its k-point to the true top, and the gap of 1.2 eV is HSE06's by our DFT code. These values leave out spin–orbit coupling, which narrows the ground state's gap by 0.02 eV.", "As the Fermi level rises through the gap, the defect's charge goes from 0 to −1, then −2. (0/−1) is shallow: no deeper state of its hole was found, and a hydrogen-like model with a calculated band mass of 0.66 free-electron masses binds it by roughly 0.051 eV. (−1/−2) is shallow: no deeper state of its hole was found, and a hydrogen-like model with a calculated band mass of 0.66 free-electron masses binds it by roughly 0.2 eV. No positive state was found to be stable in the gap.", "Counting from the valence-band top, the study from r²SCAN's energies, in the same gap, has (0/−1) shallow, about 0.051 eV from the valence-band top by a hydrogen-like model; (−1/−2) shallow, about 0.2 eV from the valence-band top by a hydrogen-like model.", "At a charge of −2, its 4 nearest S (at first 2.55 to 2.59 Å away) move about 0.15 Å inwards.", "In HSE06 some of the charge is in a band at a charge of −1, so that state is left out.", "These further numbers aren't settled. A state at a charge of −1 isn't counted, since some of the charge is in a band. If it is counted, then by HSE06's own states, at 0, −1 and −2, (−1/−2) lies 0.35 eV above the valence-band top. The energy of so spread a hole depends on the cell. At its one k-point, the perfect crystal's highest filled level lies 0.14 eV below the valence-band top, and the hole gains up to 0.10 eV by exchange with itself.", "The study in r²SCAN has these doubts, which the hybrid hasn't tested. With the Fermi level at the conduction-band bottom, Cu on Hg's site and a distant vacancy of Cu together cost 0.6 eV less, so there this vacancy may turn into such a pair.", "Another form of this crystal is 2 meV per atom lower, so this one may be unstable to a distortion that this supercell can't hold."]}, "run_times": {"this_property": ["Our DFT code, r²SCAN single point (16 atoms, 36 k-points): 14 s on 4 vCPUs (AMD EPYC).", "Our DFT code, HSE06 single point with band energies (16 atoms, 54 k-points, bands at 1 k-point): 3.7 min on 16 vCPUs (AMD EPYC).", "Our DFT code, r²SCAN single point with band energies (16 atoms, 64 k-points, bands at 4 k-points): 24 s on 4 vCPUs (AMD EPYC).", "Our DFT code, r²SCAN DFPT permittivity and Born charges with their ground state (16 atoms, 36 k-points): 5.1 min on 16 vCPUs (AMD EPYC).", "Our DFT code, r²SCAN DFPT Γ-point phonons with their ground state (16 atoms, 36 k-points): 39 min on 16 vCPUs (AMD EPYC).", "pydefect, finite-size charge corrections, 15 runs: 2 to 3 s each on 4 vCPUs, summing to 31 s.", "Its runs, timed or not, include those on the perfect crystal, and the semilocal search for the defect's structures."]}}